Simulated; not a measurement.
{"series": "Responses to fields and strains: HfO2 with n La on cation sites and n F on anion sites, in a cell of 32 formula units, stress-free", "what_changes": "the number n", "about": "These values are gathered from the members' own records, and the series may have further members that aren't given here. A pair of members is compared in the methods that have both. The methods disagree on it if two put it in opposite orders, each by more than any stated margin, and it's otherwise too close to tell if one is within that margin. Signs are counted likewise. A percentage is null where the mean size is within the margin. Agreement between methods doesn't show that they're right.", "quantities": [{"quantity": "the polar phase's mean static permittivity", "methods_and_checks": ["DFT, for one domain at 0 K, from structures that the learned potential PET-MAD proposed. Each functional has its own relaxations. Against measurements, the static permittivity of stress-free cells in r²SCAN+rVV10 had errors of −31 to +145% (8 values) in HfO2 and its alloys and −11 to +27% (6 values) in ZrO2 and its alloys."], "members": [{"member": "n = 0 (Hf32O64)", "r²SCAN+rVV10": 20.9, "r²SCAN": 21.6, "PBEsol": 22.3, "LDA": 21.1, "HSE06": 20.8}, {"member": "n = 1 (Hf31LaO63F)", "r²SCAN+rVV10": 21.3, "r²SCAN": 22.0, "PBEsol": 22.6, "LDA": 21.4, "HSE06": 21.2}, {"member": "n = 2 (Hf30La2O62F2)", "r²SCAN+rVV10": 21.7, "r²SCAN": 22.5, "PBEsol": 23.0, "LDA": 21.8, "HSE06": 21.7}, {"member": "n = 4 (Hf28La4O60F4)", "r²SCAN+rVV10": 22.0, "r²SCAN": 22.8, "PBEsol": 23.3, "LDA": 21.9, "HSE06": 22.2}], "agreement": {"margin": 0.2, "all methods": {"on_each_member's_sign": {"agree": 4, "disagree": 0}, "on_each_pair's_order": {"agree": 5, "disagree": 0, "too_close_to_tell": 1}}, "r²SCAN against r²SCAN+rVV10": {"on_each_member's_sign": {"agree": 4, "disagree": 0}, "on_each_pair's_order": {"agree": 6, "disagree": 0}, "mean_difference": 0.75, "mean_absolute_difference_as_percent_of_the_mean_size": 3.5, "mean_absolute_difference_in_changes_between_members_as_percent_of_their_mean_size": 10.8}, "PBEsol against r²SCAN+rVV10": {"on_each_member's_sign": {"agree": 4, "disagree": 0}, "on_each_pair's_order": {"agree": 6, "disagree": 0}, "mean_difference": 1.33, "mean_absolute_difference_as_percent_of_the_mean_size": 6.2, "mean_absolute_difference_in_changes_between_members_as_percent_of_their_mean_size": 8.1}, "LDA against r²SCAN+rVV10": {"on_each_member's_sign": {"agree": 4, "disagree": 0}, "on_each_pair's_order": {"agree": 5, "disagree": 0, "too_close_to_tell": 1}, "mean_difference": 0.075, "mean_absolute_difference_as_percent_of_the_mean_size": 0.6, "mean_absolute_difference_in_changes_between_members_as_percent_of_their_mean_size": 24.3}, "HSE06 against r²SCAN+rVV10": {"on_each_member's_sign": {"agree": 4, "disagree": 0}, "on_each_pair's_order": {"agree": 6, "disagree": 0}, "mean_difference": 0.0, "mean_absolute_difference_as_percent_of_the_mean_size": 0.5, "mean_absolute_difference_in_changes_between_members_as_percent_of_their_mean_size": 27.0}}}, {"quantity": "the polar phase's e33, in C/m²", "methods_and_checks": ["DFT, for one domain at 0 K, from structures that the learned potential PET-MAD proposed. Each functional has its own relaxations. Signs are for an axis along the polarisation, as counted from the fluorite structure. This quantity wasn't checked against measurements in HfO2 or ZrO2."], "members": [{"member": "n = 0 (Hf32O64)", "r²SCAN+rVV10": -1.4, "r²SCAN": -1.27, "PBEsol": -1.34, "LDA": -1.47, "HSE06": -1.3}, {"member": "n = 1 (Hf31LaO63F)", "r²SCAN+rVV10": -1.44, "r²SCAN": -1.31, "PBEsol": -1.37, "LDA": -1.51, "HSE06": -1.33}, {"member": "n = 2 (Hf30La2O62F2)", "r²SCAN+rVV10": -1.44, "r²SCAN": -1.34, "PBEsol": -1.36, "LDA": -1.48, "HSE06": -1.35}, {"member": "n = 4 (Hf28La4O60F4)", "r²SCAN+rVV10": -1.11, "r²SCAN": -1.04, "PBEsol": -1.05, "LDA": -1.14, "HSE06": -1.14}], "agreement": {"margin": 0.015, "all methods": {"on_each_member's_sign": {"agree": 4, "disagree": 0}, "on_each_pair's_order": {"agree": 4, "disagree": 1, "too_close_to_tell": 1}}, "r²SCAN against r²SCAN+rVV10": {"on_each_member's_sign": {"agree": 4, "disagree": 0}, "on_each_pair's_order": {"agree": 5, "disagree": 0, "too_close_to_tell": 1}, "mean_difference": 0.107, "mean_absolute_difference_as_percent_of_the_mean_size": 8.0, "mean_absolute_difference_in_changes_between_members_as_percent_of_their_mean_size": 20.4}, "PBEsol against r²SCAN+rVV10": {"on_each_member's_sign": {"agree": 4, "disagree": 0}, "on_each_pair's_order": {"agree": 5, "disagree": 0, "too_close_to_tell": 1}, "mean_difference": 0.0675, "mean_absolute_difference_as_percent_of_the_mean_size": 5.0, "mean_absolute_difference_in_changes_between_members_as_percent_of_their_mean_size": 6.8}, "LDA against r²SCAN+rVV10": {"on_each_member's_sign": {"agree": 4, "disagree": 0}, "on_each_pair's_order": {"agree": 4, "disagree": 0, "too_close_to_tell": 2}, "mean_difference": -0.0525, "mean_absolute_difference_as_percent_of_the_mean_size": 3.9, "mean_absolute_difference_in_changes_between_members_as_percent_of_their_mean_size": 14.6}, "HSE06 against r²SCAN+rVV10": {"on_each_member's_sign": {"agree": 4, "disagree": 0}, "on_each_pair's_order": {"agree": 5, "disagree": 0, "too_close_to_tell": 1}, "mean_difference": 0.0675, "mean_absolute_difference_as_percent_of_the_mean_size": 6.1, "mean_absolute_difference_in_changes_between_members_as_percent_of_their_mean_size": 41.7}}}, {"quantity": "the polar phase's d33 with its plane clamped, in pm/V", "methods_and_checks": ["DFT, for one domain at 0 K, from structures that the learned potential PET-MAD proposed. Each functional has its own relaxations. Signs are for an axis along the polarisation, as counted from the fluorite structure. This quantity wasn't checked against measurements in HfO2 or ZrO2."], "members": [{"member": "n = 0 (Hf32O64)", "r²SCAN+rVV10": -3.42, "r²SCAN": -3.1, "PBEsol": -3.42, "LDA": -3.64, "HSE06": -3.11}, {"member": "n = 1 (Hf31LaO63F)", "r²SCAN+rVV10": -3.72, "r²SCAN": -3.36, "PBEsol": -3.67, "LDA": -3.92, "HSE06": -3.34}, {"member": "n = 2 (Hf30La2O62F2)", "r²SCAN+rVV10": -3.81, "r²SCAN": -3.52, "PBEsol": -3.71, "LDA": -3.89, "HSE06": -3.49}, {"member": "n = 4 (Hf28La4O60F4)", "r²SCAN+rVV10": -3.01, "r²SCAN": -2.84, "PBEsol": -2.95, "LDA": -3.05, "HSE06": -3.09}], "agreement": {"margin": 0.05, "all methods": {"on_each_member's_sign": {"agree": 4, "disagree": 0}, "on_each_pair's_order": {"agree": 4, "disagree": 0, "too_close_to_tell": 2}}, "r²SCAN against r²SCAN+rVV10": {"on_each_member's_sign": {"agree": 4, "disagree": 0}, "on_each_pair's_order": {"agree": 6, "disagree": 0}, "mean_difference": 0.285, "mean_absolute_difference_as_percent_of_the_mean_size": 8.2, "mean_absolute_difference_in_changes_between_members_as_percent_of_their_mean_size": 22.2}, "PBEsol against r²SCAN+rVV10": {"on_each_member's_sign": {"agree": 4, "disagree": 0}, "on_each_pair's_order": {"agree": 5, "disagree": 0, "too_close_to_tell": 1}, "mean_difference": 0.0525, "mean_absolute_difference_as_percent_of_the_mean_size": 1.5, "mean_absolute_difference_in_changes_between_members_as_percent_of_their_mean_size": 11.5}, "LDA against r²SCAN+rVV10": {"on_each_member's_sign": {"agree": 4, "disagree": 0}, "on_each_pair's_order": {"agree": 5, "disagree": 0, "too_close_to_tell": 1}, "mean_difference": -0.135, "mean_absolute_difference_as_percent_of_the_mean_size": 3.9, "mean_absolute_difference_in_changes_between_members_as_percent_of_their_mean_size": 24.4}, "HSE06 against r²SCAN+rVV10": {"on_each_member's_sign": {"agree": 4, "disagree": 0}, "on_each_pair's_order": {"agree": 5, "disagree": 0, "too_close_to_tell": 1}, "mean_difference": 0.233, "mean_absolute_difference_as_percent_of_the_mean_size": 7.8, "mean_absolute_difference_in_changes_between_members_as_percent_of_their_mean_size": 51.5}}}, {"quantity": "the tetragonal phase's mean static permittivity", "methods_and_checks": ["DFT, for one domain at 0 K, from structures that the learned potential PET-MAD proposed. Each functional has its own relaxations. Against measurements, the static permittivity of stress-free cells in r²SCAN+rVV10 had errors of −31 to +145% (8 values) in HfO2 and its alloys and −11 to +27% (6 values) in ZrO2 and its alloys."], "members": [{"member": "n = 0 (Hf32O64)", "r²SCAN+rVV10": 79.6, "r²SCAN": 122.1, "PBEsol": 85.4, "LDA": 56.2, "HSE06": 81.3}, {"member": "n = 1 (Hf31LaO63F)", "note": "In every method the tetragonal cell has distorted with the cell's own period, and only 42 to 71% of the Hf and Zr that could have eight bonds keep them. That can halve its permittivity.", "r²SCAN+rVV10": 50.1, "r²SCAN": 44.2, "PBEsol": 49.0, "LDA": 42.7, "HSE06": 34.4}, {"member": "n = 2 (Hf30La2O62F2)", "note": "In r²SCAN+rVV10, r²SCAN, PBEsol and HSE06 the tetragonal cell has distorted with the cell's own period, and only 20 to 77% of the Hf and Zr that could have eight bonds keep them. That can halve its permittivity. The tetragonal phase's ions don't respond linearly to fields of ±1 MV/cm in r²SCAN+rVV10, so its linear values may hold only for much smaller ones.", "r²SCAN+rVV10": 51.5, "r²SCAN": 30.2, "PBEsol": 34.4, "LDA": 43.0, "HSE06": 29.2}, {"member": "n = 4 (Hf28La4O60F4)", "note": "In every method the tetragonal cell has distorted with the cell's own period, and only 29 to 32% of the Hf and Zr that could have eight bonds keep them. That can halve its permittivity.", "r²SCAN+rVV10": 27.0, "r²SCAN": 28.1, "PBEsol": 29.1, "LDA": 28.2, "HSE06": 27.2}], "agreement": {"margin": 0.6, "all methods": {"on_each_member's_sign": {"agree": 4, "disagree": 0}, "on_each_pair's_order": {"agree": 5, "disagree": 1}}, "r²SCAN against r²SCAN+rVV10": {"on_each_member's_sign": {"agree": 4, "disagree": 0}, "on_each_pair's_order": {"agree": 5, "disagree": 1}, "mean_difference": 4.1, "mean_absolute_difference_as_percent_of_the_mean_size": 34.0, "mean_absolute_difference_in_changes_between_members_as_percent_of_their_mean_size": 124.6}, "PBEsol against r²SCAN+rVV10": {"on_each_member's_sign": {"agree": 4, "disagree": 0}, "on_each_pair's_order": {"agree": 5, "disagree": 1}, "mean_difference": -2.57, "mean_absolute_difference_as_percent_of_the_mean_size": 12.5, "mean_absolute_difference_in_changes_between_members_as_percent_of_their_mean_size": 45.2}, "LDA against r²SCAN+rVV10": {"on_each_member's_sign": {"agree": 4, "disagree": 0}, "on_each_pair's_order": {"agree": 5, "disagree": 0, "too_close_to_tell": 1}, "mean_difference": -9.52, "mean_absolute_difference_as_percent_of_the_mean_size": 19.5, "mean_absolute_difference_in_changes_between_members_as_percent_of_their_mean_size": 47.0}, "HSE06 against r²SCAN+rVV10": {"on_each_member's_sign": {"agree": 4, "disagree": 0}, "on_each_pair's_order": {"agree": 5, "disagree": 1}, "mean_difference": -9.03, "mean_absolute_difference_as_percent_of_the_mean_size": 19.2, "mean_absolute_difference_in_changes_between_members_as_percent_of_their_mean_size": 55.2}}}, {"quantity": "the monoclinic phase's mean static permittivity", "methods_and_checks": ["DFT, for one domain at 0 K, from structures that the learned potential PET-MAD proposed. Each functional has its own relaxations. Against measurements, the static permittivity of stress-free cells in r²SCAN+rVV10 had errors of −31 to +145% (8 values) in HfO2 and its alloys and −11 to +27% (6 values) in ZrO2 and its alloys."], "members": [{"member": "n = 0 (Hf32O64)", "r²SCAN+rVV10": 17.3, "r²SCAN": 17.6, "PBEsol": 18.2, "LDA": 17.5, "HSE06": 17.0}, {"member": "n = 1 (Hf31LaO63F)", "r²SCAN+rVV10": 17.6, "r²SCAN": 18.0, "PBEsol": 18.5, "LDA": 17.6, "HSE06": 17.3}, {"member": "n = 2 (Hf30La2O62F2)", "r²SCAN+rVV10": 18.1, "r²SCAN": 18.7, "PBEsol": 18.9, "LDA": 18.0, "HSE06": 18.0}, {"member": "n = 4 (Hf28La4O60F4)", "r²SCAN+rVV10": 18.6, "r²SCAN": 19.1, "PBEsol": 19.4, "LDA": 18.4, "HSE06": 18.5}], "agreement": {"margin": 0.2, "all methods": {"on_each_member's_sign": {"agree": 4, "disagree": 0}, "on_each_pair's_order": {"agree": 5, "disagree": 0, "too_close_to_tell": 1}}, "r²SCAN against r²SCAN+rVV10": {"on_each_member's_sign": {"agree": 4, "disagree": 0}, "on_each_pair's_order": {"agree": 6, "disagree": 0}, "mean_difference": 0.45, "mean_absolute_difference_as_percent_of_the_mean_size": 2.5, "mean_absolute_difference_in_changes_between_members_as_percent_of_their_mean_size": 22.7}, "PBEsol against r²SCAN+rVV10": {"on_each_member's_sign": {"agree": 4, "disagree": 0}, "on_each_pair's_order": {"agree": 6, "disagree": 0}, "mean_difference": 0.85, "mean_absolute_difference_as_percent_of_the_mean_size": 4.7, "mean_absolute_difference_in_changes_between_members_as_percent_of_their_mean_size": 9.1}, "LDA against r²SCAN+rVV10": {"on_each_member's_sign": {"agree": 4, "disagree": 0}, "on_each_pair's_order": {"agree": 5, "disagree": 0, "too_close_to_tell": 1}, "mean_difference": -0.025, "mean_absolute_difference_as_percent_of_the_mean_size": 0.7, "mean_absolute_difference_in_changes_between_members_as_percent_of_their_mean_size": 29.5}, "HSE06 against r²SCAN+rVV10": {"on_each_member's_sign": {"agree": 4, "disagree": 0}, "on_each_pair's_order": {"agree": 6, "disagree": 0}, "mean_difference": -0.2, "mean_absolute_difference_as_percent_of_the_mean_size": 1.1, "mean_absolute_difference_in_changes_between_members_as_percent_of_their_mean_size": 18.2}}}]}